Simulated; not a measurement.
{"formula": "Hf8Rh2O", "space_group": "C2/m", "property": "relaxed structure and formation energy", "method": {"name": "r²SCAN", "program": "dft", "known_error": "On alloys and other crystals with few anions or none in our tests, it missed measured formation enthalpies by 0.05 eV per atom and volumes by 1.5% on average. Its competing phases and elements may have used any of our builds. Put on one zero, their energies agreed within 0.13 meV per atom in nine of ten, but about one magnetic run in fifty ended in another state."}, "notes": ["A learned potential took the relaxation's first steps, and DFT finished it. No distortion of lower symmetry was looked for, except any that an order of spins or orbitals brings, so the crystal may be unstable against one.", "The values with spin–orbit coupling rest on a further run, with no atom moved. All the others leave it out.", "The hull is built from a list of measured and predicted phases of these elements, in the same method. Most of those were relaxed by a learned potential and then loosely by DFT, which in a few left the potential's cell as it was.", "In our tests the cohesive energies of 22 transition metals missed by 0.4 eV per atom on average, and a compound carries its elements' errors in proportion.", "The states at the Fermi level are averaged over about 0.1 eV.", "A label such as Hf1 counts that element's sites, in the structure's order.", "The formation energy is relative to hcp Hf, fcc Rh and O₂ molecules.", "Our list of phases has no other structure of this formula, so none was compared."], "structure": {"cell": {"a": 16.258, "b": 3.273, "c": 7.856, "beta": 98.63}, "sites": [["Hf", "4i", 0.0897, 0, 0.5382], ["Hf", "4i", 0.1455, 0, 0.0027], ["Hf", "4i", 0.2963, 0, 0.6578], ["Hf", "4i", 0.483, 0, 0.7942], ["Rh", "4i", 0.3149, 0, 0.2328], ["O", "2a", 0, 0, 0]], "relaxed_in": "r²SCAN", "before_relaxation": {"source": "a calculated one from the Alexandria database", "space_group": "C2/m", "cell": {"a": 16.329, "b": 3.28, "c": 7.896, "beta": 98.9}, "sites": [["Hf", "4i", 0.0895, 0, 0.5394], ["Hf", "4i", 0.1454, 0, 0.0038], ["Hf", "4i", 0.2974, 0, 0.6552], ["Hf", "4i", 0.484, 0, 0.7947], ["Rh", "4i", 0.3136, 0, 0.2326], ["O", "2a", 0, 0, 0]]}}, "values": {"formation_energy_eV_per_atom": -0.843, "energy_above_hull_meV_per_atom": 51, "cohesive_energy_eV_per_atom": 6.72, "band_gap_eV": 0.0, "states_at_fermi_level_per_eV_per_atom": 0.82, "unenhanced_sommerfeld_coefficient_mJ_per_K2_per_mol_of_atoms": 1.94, "density_g_per_cm3": 13.26, "volume_Å3_per_atom": 18.79, "magnetic_order": "none", "formation_energy_with_spin_orbit_eV_per_atom": -0.844, "band_gap_with_spin_orbit_eV": 0.0, "states_at_fermi_level_with_spin_orbit_per_eV_per_atom": 0.82, "dimensions_of_bonding": 3, "is_polar": false, "nearest_neighbours_Å": {"Hf–O": 2.29, "Hf–Rh": 2.62}, "neighbours": {"Hf1": "2 Rh at 2.73 Å and 11 Hf at 2.89 to 3.63 Å", "Hf2": "1 O at 2.36 Å, 3 Rh (2 at 2.62 and 1 at 3.06 Å) and 11 Hf at 3.15 to 3.78 Å", "Hf3": "3 Rh (2 at 2.67 and 1 at 3.40 Å, the nearest two 75° apart) and 10 Hf at 3.06 to 3.35 Å", "Hf4": "2 O at 2.29 Å (91° apart), 12 Hf at 3.06 to 3.32 Å and 1 Rh at 3.32 Å", "Rh": "9 Hf at 2.62 to 3.40 Å and 2 Rh at 3.27 Å", "O": "6 Hf (4 at 2.29 and 2 at 2.36 Å) [OHf₆ octahedron]"}, "lowest_mixture_of_other_formulas": [{"formula": "Hf6O", "space_group": "P-31c", "share_of_atoms": 0.636, "formation_energy_eV_per_atom": -0.865, "structure_is_by_analogy": true}, {"formula": "HfRh", "space_group": "Cmcm", "share_of_atoms": 0.364, "formation_energy_eV_per_atom": -0.946, "structure_is_by_analogy": true}], "energy_above_that_mixture_meV_per_atom": 51}, "notes_on_the_results": {"notes": ["No lower state came from starting with parallel or opposed spins."]}, "run_times": {"relaxation_and_ground_state": ["The learned potential PET-MAD, first guess at the structure, which DFT may not use (11 atoms): 12 s on 4 vCPUs (AMD EPYC).", "r²SCAN single point, 2 runs (11 atoms): 43 s (60 k-points, spin-polarised) and 46 s (192 k-points, light settings) on 4 vCPUs (Intel Xeon).", "r²SCAN single point, 17 runs: from 21 s (11 atoms, 192 k-points, spin-polarised, light settings) to 99 s (22 atoms, 96 k-points, spin-polarised, light settings) on 16 vCPUs, summing to 12 min.", "r²SCAN relaxation (11 atoms, 192 k-points, 8 steps): 36 s on 16 vCPUs (Intel Xeon).", "r²SCAN single point with band energies (11 atoms, 240 k-points, bands at 325 k-points): 49 s on 16 vCPUs (Intel Xeon).", "r²SCAN single point with density of states (11 atoms, 108 k-points, 864-point k-mesh for the density of states): 23 s on 16 vCPUs (Intel Xeon).", "r²SCAN+SOC single point with density of states (11 atoms, 108 k-points, 864-point k-mesh for the density of states): 70 s on 16 vCPUs (Intel Xeon).", "Together these used 4.1 vCPU-hours."]}}